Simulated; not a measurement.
{"formula": "LuIr2", "space_group": "Fd-3m", "property": "relaxed structure and ground state", "method": {"name": "PBEsol", "program": "VASP 6.6.1", "in_general": "The crystal is relaxed with density functional theory in VASP, a plane-wave PAW code, using PBEsol, a GGA functional, with spin. DFT starts from a learned potential's guess (PET-MAD or PET-OMat) where that lies near the starting structure, and from the starting structure too where the guess goes far. A few collinear magnetic orders are tried wherever a moment survives, and the relaxation keeps the starting symmetry unless such an order lowers it. All this is at 0 K, for perfectly ordered crystals, without zero-point energy, spin–orbit coupling, a Hubbard U or long-range dispersion forces. VASP gives the energies, forces and stresses, and our own optimiser moves the atoms and the cell, with the stress corrected for the finite cutoff."}, "structure": {"origin_choice": 2, "cell": {"a": 7.43}, "sites": [["Lu", "8a", 0.125, 0.125, 0.125], ["Ir", "16d", 0.5, 0.5, 0.5]], "relaxed_in": "PBEsol", "starting_structure": "a measured one from the Crystallography Open Database", "before_relaxation": {"space_group": "Fd-3m", "origin_choice": 2, "cell": {"a": 7.453}, "sites": [["Lu", "8a", 0.125, 0.125, 0.125], ["Ir", "16d", 0.5, 0.5, 0.5]]}}, "values": {"volume_Å3_per_atom": 17.09, "density_g_per_cm3": 18.12, "formation_energy_eV_per_atom": -0.77, "band_gap_eV": 0.0, "magnetic_order": "none"}, "measured": ["Measured at an unlisted temperature: a = 7.453 Å (Takano et al., Solid State Communications 61, 611, 1987; COD 1522985). The relaxed volume is 0.9% smaller."], "notes_on_the_results": {"notes": ["Relaxed LuIr₂: space group Fd-3m, 6 atoms in the primitive cell, 17.09 Å³ per atom, 18.12 g/cm³", "Neighbours: Lu has 12 Ir at 3.08 Å and 4 Lu at 3.22 Å. Ir has 6 Ir at 2.63 Å and 6 Lu at 3.08 Å [icosahedron].", "Formation energy: −0.770 eV per atom, from hcp Lu (space group P6_3/mmc) and fcc Ir (space group Fm-3m).", "Magnetism: no moments. No lower state came from starting with parallel or opposed spins.", "Band gap (PBEsol): none, so it is a metal. The density of states at the Fermi level, averaged over about 0.1 eV, is 0.57 per eV per atom."]}, "run_times": {"this_calculation": ["VASP, PBEsol single point, 9 runs: from 25 s (6 atoms, 4×4×4 k-mesh, spin-polarised, light settings) to 2.8 min (12 atoms, 108 k-points, spin-polarised, light settings) on 16 vCPUs, summing to 8.5 min.", "The learned potential PET-OMat, finite-difference Hessian to precondition DFT's relaxation (6 atoms): 11 s on 4 vCPUs (Intel Xeon).", "VASP, PBEsol relaxation (6 atoms, 6×6×6 k-mesh, 3 steps): 55 s on 16 vCPUs (AMD EPYC).", "VASP, PBEsol single point with band energies (6 atoms, 432 k-points, bands at 45 k-points): 45 s on 16 vCPUs (Intel Xeon).", "Together these used 2.7 vCPU-hours."]}}